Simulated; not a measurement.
{"formula": "Zr3B4", "space_group": "Immm", "property": "optical response and colour of a metal", "method": {"name": "r²SCAN", "program": "dft", "known_error": "In our tests on 21 metals, its reflectance near 633 nm missed the measured one by 4 percentage points in the median, but by 19 to 28 in copper, TiN and AuAl₂, and in an earlier test by 38 in VN."}, "notes": ["The spectrum is that of independent particles, without local fields or spin–orbit coupling. The free electrons' damping isn't calculated, but taken as 0.1 eV. The transitions between bands are smeared by 0.1 eV, and their lifetimes, which would smooth peaks and dips, are left out.", "A reflectance is a flat surface's at normal incidence, and the colour is that of its mirror reflection in daylight. They and ε are means over polarisations. The film is free-standing and has that mean ε, and the sunlight is AM1.5G. The sphere is far smaller than the wavelength, and a value for a range is a mean over photon energy.", "These are the figures of the magnetic order that is given, and can change much with that order. The plasma energy and colour can be far off if the moments are false.", "The lowest plasmon is taken as the first energy at which ε₁ rises through zero with an ε₂ under 2, or under 5 if that zero is sharp. The strongest peak of energy loss can lie far higher. Over 8 eV ε₁ often grazes zero, so the plasmon can be many eV wide, and another zero could have counted. Its energy hasn't been tested against measurement."], "caution": "The crystal's structure or ground state is in some doubt; see the notes after the results.", "structure": {"cell": {"a": 3.211, "b": 3.551, "c": 14.894}, "sites": [["Zr", "2a", 0, 0, 0], ["Zr", "4j", 0.5, 0, 0.1826], ["B", "4i", 0, 0, 0.4377], ["B", "4j", 0.5, 0, 0.3747]], "relaxed_in": "r²SCAN", "starting_structure": "a calculated one from the Alexandria database"}, "values": {"unscreened_plasma_energy_of_free_electrons_eV": 4.3, "least_unscreened_plasma_energy_over_polarisations_eV": 3.26, "polarisation_of_plasmon_and_onset": "along a", "lowest_plasmon_eV": 20.01, "interband_onset_eV": null, "reflectance_percent": {"450 nm": 44, "550 nm": 44, "633 nm": 44, "650 nm": 45}, "permittivity_at_633_nm": {"ε1": 5.6, "ε2": 15}, "interband_ε2": {"0.5 eV": 24, "0.75 eV": 24, "1 eV": 24, "1.25 eV": 19, "1.5 eV": 18, "2 eV": 14, "3 eV": 15, "5 eV": 9.3}, "colour_CIELAB": {"L*": 72, "a*": 0, "b*": 0, "C*": 0}, "sunlight_absorbed_by_an_opaque_piece_percent": 49, "daylight_through_a_10_nm_film_percent": 29, "width_of_hyperbolic_range_eV": 0.0, "absorption_of_a_small_sphere_in_water_um2_per_um3": {"400 to 700 nm": 13, "700 to 1350 nm": 6.8}, "mean_interband_ε2_from_800_to_2500_nm": 22}, "ground_state": {"method": "r²SCAN", "program": "dft", "energy_above_hull_meV_per_atom": 38, "magnetic_order": "ferromagnetic", "kind_of_order_is_decided_in_this_method": false}, "notes_on_the_results": {"notes": ["The free electrons' plasma energy is 4.30 eV (5.5 along a, 3.9 along b and 3.3 along c). The plasmon is given for light polarised along a, where the crystal conducts best. That polarisation's ε₁ first rises through zero at 1.37 eV, but with an ε₂ of 13 that is too damped to count as a plasmon. The lowest zero that is sharp, or has little loss, is the plasmon at 20.01 eV.", "For light polarised along a, the ε₂ of the transitions between bands is already over 1 at 0.3 eV, the lowest energy that is looked at, so no onset is given. A clear window, in which it stays under 1 just above the plasmon, is looked for only where the plasmon lies under 5 eV.", "The absorption of a small sphere of it in water has no strong, clear peak between 0.5 and 5 eV, but rises to 48 μm² per μm³ by 5 eV. The sphere's plasmon needs ε₁ near −3.5 and a small ε₂.", "From 5.32 eV to 7.31 eV, ε₁ is negative for one polarisation and positive for another, and that is the widest of several such stretches. But to count as hyperbolic it has to be larger in size than ε₂ in both, and no such range is 0.05 eV wide. Within that stretch it comes nearest at 7.08 eV, where ε is 1.4 + 9.3i along a, −1.2 + 7.9i along b and −0.36 + 8.6i along c.", "The remaining notes are on the crystal's structure and ground state.", "The magnetic order is undecided, since the lowest states are too close to rank with confidence. DFT often gives a metal weak moments that the real one lacks, so this one's may not be real."]}, "run_times": {"this_property": ["r²SCAN single point with independent-particle optics (7 atoms, 1,125 k-points, 43 empty bands, spin-polarised): 78 s on 16 vCPUs (AMD EPYC)."]}}